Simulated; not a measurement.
{"material": "Hf on c-BN(110)", "family": "contacts to nitride semiconductors", "design": {"semiconductor": "c-BN", "face": "(110)", "contact": "Hf"}, "name": "Hf on c-BN(110)", "semiconductor": "c-BN", "semiconductor_face": "(110)", "contact": "Hf", "contact_structure": "hcp", "contact_space_group": "P6_3/mmc", "spin": "none, so any magnetic order is left out", "terminating_element": null, "segregated_element": null, "method": "Periodic cells of alternating semiconductor and contact, each with two interfaces and its own orientation of the contact, which takes the strain. The learned potential PET-MAD chose each cell's endings and arrangement. Our DFT code then relaxed all but the semiconductor's middle in r²SCAN (PAW, 480 eV). A barrier joins r²SCAN's Fermi level to the bulk's HSE06 band edges through the electrostatic potential in that middle, with spin–orbit coupling in the valence edge. It and the interface energy are means of the cell's two interfaces. The interface energy is against the bulk semiconductor and the strained contact, whose strain energy is the learned potential's, at the chemical potentials given, which are in the middle of any range that is left free, and against the pure element for any added atoms. That with no reservoir has each cell at the potentials that favour it least, of those that the two crystals allow. A relaxation has settled once its forces are under 0.12 eV/Å and the next step promises under 0.03 eV, or once they are under 0.35 eV/Å and two steps have gained under 0.03 eV.", "check_against_measurements": {"summary": "This method failed its comparison with measurements on such contacts. Against published electron barriers of 13 contacts on GaN and AlN, it was 1.16 eV off (root mean square), though studies of n-type and p-type layers differ by more than that among themselves. Within one study, the difference between two contacts was 1.00 eV off, which is worse than the 0.42 eV of predicting none. AlGaN₂, BN, most compounds and interface energies are unchecked. That comparison came before the search was made to favour stoichiometric faces, and a rerun of most of its cases was still worse than predicting none. The calculated gaps of GaN and AlN are 3.15 and 5.61 eV, against a measured 3.43 (Liu et al., MRS Proceedings) and 6.02 (Physical Review B 82, 075208, 2010). So these values are this method's, and aren't known to be a real contact's.", "properties": {}}, "notes": ["every interface is clean and at 0 K; the search lets the outer 3 to 4 Å of each crystal mix, which for a reactive metal can take up most or all of the contact, as that may be only 11 Å thick", "the search is short and can miss the lowest arrangement, and the barriers have no image lowering or band bending", "the k-mesh is shifted to leave out the zone's centre, so states at a band's very edge aren't sampled; a negative barrier means that the Fermi level lies in the band, and its size is rough", "VASP supplied the band edges' small steps from the k-mesh to the true extrema, and the spin–orbit shift", "in choosing the cells, any more or less N than a stoichiometric face has was priced at whichever end of the semiconductor's range of chemical potentials favours it least"], "caution": "Some of these results are doubtful; see the notes after them.", "electron_barrier_eV": 3.89, "hole_barrier_eV": 1.89, "hse06_band_gap_eV": 5.78, "interface_energy_J_per_m2": -0.02, "interface_energy_with_no_reservoir_J_per_m2": 1.7, "values_are": "means over the cells", "cells_without_a_result": 0, "barrier_standard_error_eV": 0.27, "barrier_standard_error_is": "from the 0.27 eV by which such a contact's cells usually scatter", "chemical_potentials_against_the_elements_eV": {"B": -1.32, "N": -1.32, "Hf": 0.0}, "cells": [{"contact_face": "(10-11)", "contact_strains_percent": [5.4, -4.8], "area_angstrom2": 36.9, "formula": "B47Hf24N53", "electron_barrier_eV": 3.89, "hole_barrier_eV": 1.89, "interface_energy_J_per_m2": -0.02, "rough_electron_barriers_at_the_semiconductors_upper_and_lower_faces_from_the_field_in_its_middle_eV": [4.16, 3.63], "k_mesh": [4, 4, 1], "largest_force_eV_per_angstrom": 0.232, "relaxation_settled": true, "thickest_mixed_layer_angstrom": 1.9, "contact_atoms": 24, "contact_atoms_over_3.6_angstrom_from_the_semiconductors": 10, "structure_from_the_learned_potential": {"lattice_angstrom": [[5.11, 3.613, 0.0], [-5.11, 3.613, 0.0], [2.863, 0.043, 31.094]], "species": ["Hf", "Hf", "Hf", "Hf", "N", "Hf", "Hf", "Hf", "Hf", "N", "N", "N", "N", "B", "B", "B", "N", "B", "B", "B", "N", "N", "N", "B", "B", "N", "N", "N", "N", "B", "B", "B", "B", "B", "B", "N", "N", "N", "N", "N", "N", "N", "N", "B", "B", "B", "B", "N", "N", "N", "N", "B", "B", "B", "B", "N", "N", "N", "N", "B", "B", "B", "B", "N", "N", "N", "N", "B", "B", "B", "B", "N", "N", "N", "N", "B", "B", "B", "B", "N", "N", "N", "N", "B", "B", "B", "B", "N", "B", "B", "N", "N", "N", "B", "B", "B", "N", "N", "N", "B", "N", "B", "B", "B", "N", "N", "N", "Hf", "Hf", "Hf", "Hf", "N", "Hf", "Hf", "Hf", "Hf", "Hf", "Hf", "Hf", "Hf", "Hf", "Hf", "Hf", "Hf"], "cartesian_positions_angstrom": [[0.081, 3.176, -12.81], [-0.141, 6.719, -12.667], [-2.593, 4.699, -12.204], [2.544, 5.135, -12.062], [-1.348, 3.137, -11.055], [0.006, 1.483, -10.188], [-0.035, 4.81, -10.203], [-2.61, 3.086, -9.115], [2.527, 3.149, -9.118], [-1.232, 1.02, -8.373], [-1.221, 4.576, -8.374], [1.22, 0.996, -8.357], [1.231, 4.642, -8.338], [-0.009, 0.166, -8.17], [0.034, 3.74, -8.165], [-1.288, 5.417, -7.034], [-0.007, 6.354, -7.023], [-1.284, 1.823, -7.012], [1.29, 5.435, -7.007], [1.292, 1.804, -7.011], [0.013, 2.734, -7.0], [2.554, 2.651, -6.989], [-2.552, 2.66, -6.974], [2.556, 3.604, -5.763], [-2.553, 3.606, -5.762], [-1.27, 0.898, -5.75], [1.27, 0.894, -5.745], [1.268, 4.514, -5.739], [-1.27, 4.51, -5.757], [-0.002, 0.005, -5.726], [0.001, 3.619, -5.715], [1.285, 5.426, -4.463], [-1.28, 5.414, -4.475], [-1.278, 1.807, -4.469], [1.28, 1.806, -4.468], [-2.55, 2.714, -4.467], [-0.004, 6.316, -4.469], [0.0, 2.706, -4.462], [2.556, 2.706, -4.467], [1.278, 4.517, -3.194], [-1.278, 4.517, -3.194], [-1.278, 0.903, -3.194], [1.278, 0.903, -3.194], [-2.555, 3.613, -3.194], [0.0, 0.0, -3.194], [0.0, 3.613, -3.194], [2.555, 3.613, -3.194], [-2.555, 2.71, -1.916], [0.0, 6.323, -1.916], [0.0, 2.71, -1.916], [2.555, 2.71, -1.916], [-1.278, 5.42, -1.916], [1.278, 1.807, -1.916], [1.278, 5.42, -1.916], [-1.278, 1.807, -1.916], [-1.278, 4.517, -0.639], [1.278, 0.903, -0.639], [1.278, 4.517, -0.639], [-1.278, 0.903, -0.639], [-5.11, 3.613, -0.639], [2.555, 3.613, -0.639], [-2.555, 3.613, -0.639], [0.0, 3.613, -0.639], [0.0, 6.323, 0.639], [2.555, 2.71, 0.639], [-2.555, 2.71, 0.639], [0.0, 2.71, 0.639], [1.278, 1.807, 0.639], [-1.278, 1.807, 0.639], [-1.278, 5.42, 0.639], [1.278, 5.42, 0.639], [1.278, 0.903, 1.916], [-1.278, 0.903, 1.916], [-1.278, 4.517, 1.916], [1.278, 4.517, 1.916], [2.555, 3.613, 1.916], [0.0, 3.613, 1.916], [-5.11, 3.613, 1.916], [-2.555, 3.613, 1.916], [2.555, 2.71, 3.194], [0.0, 2.71, 3.194], [0.0, 6.323, 3.194], [-2.555, 2.71, 3.194], [-1.278, 1.807, 3.194], [1.278, 5.42, 3.194], [1.278, 1.807, 3.194], [-1.278, 5.42, 3.194], [1.277, 0.886, 4.462], [0.016, -0.01, 4.469], [-2.555, 3.635, 4.463], [-1.275, 4.518, 4.486], [3.829, 4.483, 4.488], [1.276, 4.51, 4.51], [0.003, 3.631, 4.493], [2.535, 3.595, 4.505], [-1.244, 2.003, 5.467], [-0.006, 2.668, 5.667], [-2.519, 2.693, 5.685], [2.536, 2.672, 5.722], [1.23, 1.819, 5.738], [0.008, 6.317, 5.751], [-1.306, 5.417, 5.787], [1.357, 5.404, 5.805], [0.02, 7.173, 7.004], [1.048, 0.981, 7.048], [-1.376, 4.818, 7.2], [1.56, 4.813, 7.253], [-2.566, 3.217, 7.845], [2.678, 3.097, 7.881], [0.041, 4.863, 8.638], [0.007, 1.338, 8.869], [-1.192, 3.117, 9.625], [-2.462, 4.718, 10.699], [2.85, 5.19, 10.961], [0.39, 3.295, 11.22], [0.077, 6.634, 11.297], [-2.747, 3.432, 13.409], [-0.237, 1.563, 13.572], [0.141, 4.811, 13.846], [2.655, 2.986, 13.401], [-4.813, 3.303, 16.246], [-2.383, 1.434, 15.806], [-1.981, 4.78, 15.973], [0.447, 2.833, 16.289]]}, "structure_relaxed_in_r2scan": {"lattice_angstrom": [[5.11, 3.613, 0.0], [-5.11, 3.613, 0.0], [2.645, 0.129, 30.877]], "species": ["Hf", "Hf", "Hf", "Hf", "N", "Hf", "Hf", "Hf", "Hf", "N", "N", "N", "N", "B", "B", "B", "N", "B", "B", "B", "N", "N", "N", "B", "B", "N", "N", "N", "N", "B", "B", "B", "B", "B", "B", "N", "N", "N", "N", "N", "N", "N", "N", "B", "B", "B", "B", "N", "N", "N", "N", "B", "B", "B", "B", "N", "N", "N", "N", "B", "B", "B", "B", "N", "N", "N", "N", "B", "B", "B", "B", "N", "N", "N", "N", "B", "B", "B", "B", "N", "N", "N", "N", "B", "B", "B", "B", "N", "B", "B", "N", "N", "N", "B", "B", "B", "N", "N", "N", "B", "N", "B", "B", "B", "N", "N", "N", "Hf", "Hf", "Hf", "Hf", "N", "Hf", "Hf", "Hf", "Hf", "Hf", "Hf", "Hf", "Hf", "Hf", "Hf", "Hf", "Hf"], "cartesian_positions_angstrom": [[0.236, 3.078, -12.756], [-0.162, 6.78, -12.523], [-2.463, 4.681, -12.239], [2.628, 5.163, -12.123], [-1.309, 3.126, -11.065], [-0.039, 1.562, -10.148], [-0.066, 4.754, -10.214], [-2.578, 3.104, -9.117], [2.533, 3.117, -9.157], [-1.221, 0.985, -8.383], [-1.227, 4.634, -8.375], [1.21, 0.976, -8.376], [1.232, 4.659, -8.382], [-0.006, 0.208, -8.067], [0.024, 3.707, -8.199], [-1.298, 5.425, -7.034], [-0.004, 6.359, -7.018], [-1.287, 1.819, -6.993], [1.295, 5.43, -7.031], [1.294, 1.813, -7.0], [0.007, 2.732, -7.009], [2.548, 2.657, -7.005], [-2.546, 2.655, -6.987], [2.551, 3.6, -5.772], [-2.547, 3.601, -5.765], [-1.275, 0.895, -5.74], [1.274, 0.888, -5.743], [1.275, 4.508, -5.755], [-1.27, 4.507, -5.756], [-0.004, 0.008, -5.712], [0.003, 3.621, -5.73], [1.276, 5.417, -4.473], [-1.281, 5.414, -4.476], [-1.28, 1.812, -4.463], [1.283, 1.806, -4.467], [-2.559, 2.706, -4.465], [-0.004, 6.321, -4.466], [0.004, 2.709, -4.468], [2.556, 2.708, -4.469], [1.278, 4.517, -3.194], [-1.278, 4.517, -3.194], [-1.278, 0.903, -3.194], [1.278, 0.903, -3.194], [-2.555, 3.613, -3.194], [0.0, 0.0, -3.194], [0.0, 3.613, -3.194], [2.555, 3.613, -3.194], [-2.555, 2.71, -1.916], [0.0, 6.323, -1.916], [0.0, 2.71, -1.916], [2.555, 2.71, -1.916], [-1.278, 5.42, -1.916], [1.278, 1.807, -1.916], [1.278, 5.42, -1.916], [-1.278, 1.807, -1.916], [-1.278, 4.517, -0.639], [1.278, 0.903, -0.639], [1.278, 4.517, -0.639], [-1.278, 0.903, -0.639], [-5.11, 3.613, -0.639], [2.555, 3.613, -0.639], [-2.555, 3.613, -0.639], [0.0, 3.613, -0.639], [0.0, 6.323, 0.639], [2.555, 2.71, 0.639], [-2.555, 2.71, 0.639], [0.0, 2.71, 0.639], [1.278, 1.807, 0.639], [-1.278, 1.807, 0.639], [-1.278, 5.42, 0.639], [1.278, 5.42, 0.639], [1.278, 0.903, 1.916], [-1.278, 0.903, 1.916], [-1.278, 4.517, 1.916], [1.278, 4.517, 1.916], [2.555, 3.613, 1.916], [0.0, 3.613, 1.916], [-5.11, 3.613, 1.916], [-2.555, 3.613, 1.916], [2.555, 2.71, 3.194], [0.0, 2.71, 3.194], [0.0, 6.323, 3.194], [-2.555, 2.71, 3.194], [-1.278, 1.807, 3.194], [1.278, 5.42, 3.194], [1.278, 1.807, 3.194], [-1.278, 5.42, 3.194], [1.278, 0.896, 4.461], [0.018, -0.004, 4.459], [-2.555, 3.639, 4.468], [-1.279, 4.519, 4.482], [3.836, 4.49, 4.486], [1.275, 4.505, 4.5], [-0.006, 3.63, 4.514], [2.541, 3.602, 4.501], [-1.25, 1.974, 5.503], [-0.018, 2.661, 5.716], [-2.518, 2.694, 5.68], [2.541, 2.694, 5.726], [1.249, 1.824, 5.736], [0.005, 6.322, 5.732], [-1.306, 5.43, 5.764], [1.343, 5.419, 5.777], [0.019, 7.198, 6.954], [1.09, 0.948, 7.023], [-1.369, 4.825, 7.176], [1.551, 4.827, 7.218], [-2.51, 3.233, 7.818], [2.752, 3.244, 7.838], [0.044, 4.934, 8.579], [0.045, 1.434, 8.773], [-1.141, 3.208, 9.61], [-2.358, 4.771, 10.698], [2.935, 5.2, 10.871], [0.464, 3.36, 11.187], [0.153, 6.728, 11.197], [-2.756, 3.335, 13.316], [-0.162, 1.567, 13.499], [0.077, 4.805, 13.743], [2.68, 3.118, 13.419], [-4.799, 3.3, 16.058], [-2.203, 1.585, 15.756], [-1.926, 4.769, 15.906], [0.676, 2.98, 16.052]]}}], "notes_on_the_results": {"notes": ["in cell 1 one or more of the contact's atoms have at least four N neighbours, as in their nitride, which the mixed layer's thickness can miss; the barrier is that of this reacted interface", "in cell 1 the two interfaces together hold much more N than the semiconductor's formula gives, as the search could add and remove atoms; a real contact with less N to draw on could have another barrier", "in its cell the two crystals have mixed, so the interface isn't abrupt: the barrier there is that of the mixed layer found, and not of the contact's own crystal and face, and the interface energy includes the heat of that reaction, as far as this thin cell and short search let it go", "the search could add or remove atoms at the chemical potentials given, as if from a reservoir, and the interface energy includes what that gained; had the two crystals been their only source, with pure elements left over, the same cells would give 1.70 J/m², or less if those elements reacted in turn"]}, "run_times": ["structure search with the learned potential PET-MAD (124 atoms): 901 s on 16 vCPUs (AMD EPYC).", "r²SCAN relaxation in our DFT code (124 atoms): 186 s on 16 vCPUs (AMD EPYC).", "r²SCAN single point in our DFT code (124 atoms): 599 s on 16 vCPUs (Intel Xeon)."]}